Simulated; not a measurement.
{"formula": "MnCrV4O12", "space_group": "P1", "property": "infrared spectrum", "method": {"name": "PBEsol+U (U = 2.8 eV on Cr, 3.9 eV on Mn and 2.4 eV on V), from the harmonic vibrations at Γ and the Born charges", "program": "dft", "known_error": "In our tests of r²SCAN on 200 measured infrared and Raman lines of 41 crystals, half of the frequencies were within 1.6% and nine in ten within 7%, soft ones worst, but no intensity was compared with a measurement; none of those tests was on a magnet or was in PBEsol+U."}, "notes": ["By symmetry, the optical modes are 51A, seen in both Raman and infrared spectra.", "Only a few kinds of bond are examined in naming a mode's motion, so it may also stretch others.", "The lines are at their harmonic, transverse frequencies. Stability away from Γ wasn't calculated. Intensities are areas, averaged over directions and for a mole of the formula as it's written. A relative one has the largest as 100. Only the main shares of the kinetic energy are given.", "The remaining notes are on the crystal's structure and ground state.", "In our tests on oxides, the gap in r²SCAN with a U missed measured ones by 0.5 eV on average, and was about as often too wide as too narrow.", "r²SCAN+U can choose the wrong magnetic order, or give one to a crystal that really has none.", "With a U, an order of the d orbitals can distort a crystal far more than it really does."], "caution": "Some of these results are doubtful; see the notes after them.", "structure": {"cell": {"a": 5.746, "b": 6.678, "c": 6.763, "alpha": 83.78, "beta": 75.41, "gamma": 74.63}, "sites": [["Mn", "1a", 0, 0, 0], ["Cr", "1a", 0.496, 0.8293, 0.1708], ["V", "1a", 0.4803, 0.3041, 0.2961], ["V", "1a", 0.4895, 0.7136, 0.6928], ["V", "1a", 0.9824, 0.5261, 0.8861], ["V", "1a", 0.9934, 0.1184, 0.4721], ["O", "1a", 0.1262, 0.9465, 0.2836], ["O", "1a", 0.1848, 0.2931, 0.4412], ["O", "1a", 0.2741, 0.5454, 0.7493], ["O", "1a", 0.3955, 0.8718, 0.9062], ["O", "1a", 0.4633, 0.5416, 0.1888], ["O", "1a", 0.537, 0.823, 0.4516], ["O", "1a", 0.5754, 0.1137, 0.1258], ["O", "1a", 0.6876, 0.2509, 0.4582], ["O", "1a", 0.7888, 0.5445, 0.7243], ["O", "1a", 0.854, 0.7321, 0.05], ["O", "1a", 0.9905, 0.9956, 0.6956], ["O", "1a", 0.9994, 0.3006, 0.0223]], "relaxed_in": "r²SCAN+U (U = 1.7 eV on Mn, 1 eV on Cr and 1 eV on V)", "starting_structure": "a calculated one from the Alexandria database"}, "values": {"infrared_active_lines": 51, "strongest_line_cm-1": null}, "ground_state": {"method": "r²SCAN+U", "program": "dft", "energy_above_hull_meV_per_atom": 46, "magnetic_order": "antiferromagnetic"}, "notes_on_the_results": {"notes": ["In r²SCAN+U the gap is under 0.3 eV, so the crystal was relaxed again in PBEsol+U, with a U of 2.8 eV on Cr, 3.9 eV on Mn and 2.4 eV on V. These results are for that crystal, and the structure that is given is the one from which it began. The new cell is 0.5% larger, and its gap on the k-mesh is 0.19 eV. In PBEsol+U the gap is only 0.19 eV, under the 0.3 eV that we ask of an infrared spectrum. So the spectrum's numbers are only as calculated, and none but the number of lines counts as a value.", "The second strongest line, at 735 cm⁻¹, is 81% as strong as the strongest, so a small error could make them change places.", "The Born charges, as means over directions and each element's atoms, are 2.73 for Mn, 3.94 for Cr, 4.52 for V and −2.06 for O. A line's dipole needn't follow from the mean Born charges, since their principal values run from 2.98 to 4.86 for Cr, from 2.59 to 6.17 for V and from −7.21 to −0.30 for O.", "The remaining notes are on the crystal's structure and ground state.", "The crystal's relaxation began in space group C2 with 18 atoms in the primitive cell, and didn't keep that symmetry.", "Against the structure on which the magnetic orders were first compared, the lowest one's relaxation strains the crystal by up to 1.3% and shifts atoms by up to 0.09 Å."]}, "run_times": {"this_property": ["PBEsol+U single point, 7 runs (36 atoms, spin-polarised): from 19 s (24 k-points) to 82 s (96 k-points) on 16 vCPUs (Intel Xeon), summing to 3.8 min.", "PBEsol+U search for the lowest filling of the orbitals (36 atoms, 6 k-points, spin-polarised, light settings): 2.1 min on 4 vCPUs (Intel Xeon).", "PBEsol+U relaxation (36 atoms, 40 k-points, spin-polarised, 8 steps): 1.8 min on 16 vCPUs (Intel Xeon).", "PBEsol+U single point with band energies, 2 runs (36 atoms, 96 k-points, spin-polarised): 2.1 min (bands at 132 k-points) and 2.2 min (bands at 45 k-points) on 16 vCPUs (Intel Xeon).", "PBEsol+U DFPT Γ-point phonons, permittivity and Born charges with their ground state (36 atoms, 96 k-points, further k-points of its own for the field's response, spin-polarised): 54 min on 16 vCPUs (Intel Xeon).", "Together these used 17 vCPU-hours."]}}